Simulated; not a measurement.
{"material": "amorphous SiO₂/largely crystalline HfO₂ with an oxide layer of 50% Lu and 50% Pa", "family": "dipole layers between amorphous silica and largely crystalline hafnia", "design": {"dopant": "Lu", "codopant": "Pa", "share": 50}, "added_cations_1e14_per_cm2": {"Lu": 3.63, "Pa": 3.63}, "method": "Learned potentials made this structure. NEP89 quenched the two films, and PET-MAD relaxed them, and then, with every mass set to 25 u, melted the middle of the stack at 5000 K, held it at 3200 K for 4.5 ps, cooled it to 1400 K in 9 ps and then to 100 K, and relaxed it. r²SCAN at 500 eV (PAW, Γ point, dipole correction) then relaxed it for up to 12 steps, towards 0.12 eV/Å. Atoms tagged 0 stayed where the potentials put them, and those tagged 2 moved as one body. The undoped stacks' and crystalline oxides' values were calculated beforehand in the DFT code, with the same PAW files. A threshold shift is the vacuum step of a blank, which is the same stack with a layer of HfO₂, less this stack's.", "check_against_measurements": "This method missed its check: for six elements, differences between mean shifts were 0.32 V off, where 0.25 was allowed and predicting no change gives 0.44. That supports a large change's direction, and not its size. The other quantities are unchecked. No measured shift was compared for Lu. No measured shift was compared for Pa.", "limits": "There is no silicon channel, gate metal or fixed charge, and the layer was put at the interface by hand. The potentials have no explicit long-range electrostatics. PET-MAD's energies favour large dipoles more than r²SCAN's do, so it probably exaggerates differences between layers. The slab's free faces can set its gap. The melt's height is fixed by an assumed volume for each oxide, which the added thickness mostly repeats.", "note": "This is one small glass. Its step scatters from glass to glass by 0.6 to 1.2 V, depending on the layer, so only the mean of many is a prediction. A state's shares are as the DFT code divides it among the atoms, and another division would give other shares.", "zero_of_the_shifts": "The blank only adds HfO₂ to HfO₂, which should shift nothing, yet its vacuum step lies 0.26 ± 0.05 V from that of the stack with no layer, for an unknown cause. So the zero of these shifts is unsure by about that much, and those from the blank were mostly more negative than the measured ones.", "threshold_shift_of_all_cells_V": {"mean": 0.011, "standard_error": 0.061, "cells": 128, "mean_from_the_stack_with_no_layer": 0.276}, "r2SCAN": {"vacuum_step_hafnia_less_silica_eV": -1.426, "slab_gap_eV": 3.276, "highest_filled_state_shares": {"Si": 0.01, "O": 0.93, "Hf": 0.01, "Pa": 0.04, "Lu": 0.01}, "lowest_empty_state_shares": {"Si": 0.0, "O": 0.12, "Hf": 0.01, "Pa": 0.87, "Lu": 0.0}, "threshold_shift_V": -0.047, "largest_force_left_eV_per_angstrom": 0.112, "dopants": {"Lu": {"effective_coordination_number": 5.28, "oxygen_bond_angstrom": 2.221, "share_of_its_oxygens_on_Si": 0.71, "share_of_its_oxygens_on_Hf": 0.24}, "Pa": {"effective_coordination_number": 5.62, "oxygen_bond_angstrom": 2.178, "share_of_its_oxygens_on_Si": 0.2, "share_of_its_oxygens_on_Hf": 0.76}}, "Si_O_Si_bridges": 40, "oxygens_on_one_Si": 16, "O_O_bonds": 0}, "structure_from_the_learned_potentials": {"cell_angstrom": [10.5, 10.5, 29.0], "elements": "Si Si O O O O O Si O O Si O O O Si O O O Si O O Si Si O O O O Si O O O O Si O Si O Si O Si O O O O O Si O Si Si Si O O Si Si O O O O O O Si O O O O O Si O Si Si O Si O O O O Hf O Hf Hf Hf O O O O O O Hf Hf Hf O O O Hf Hf Hf O O O O O Hf O O O O Hf Hf O O Hf O Hf O O O Hf Hf O O O Hf Hf O O Hf O Hf Hf O Hf O Hf O O O O O O O O O O O O O Pa O O Lu Lu Pa O O O O O Pa Lu O O O Lu O O Pa O O O", "tags": "000111010100000011001001000110110001111011011111100000000101101100010110222122122112112112122112112122221111222212121212121111222122111111112222111111111111111111111111", "positions_angstrom": [[7.484, 8.54, 6.022], [7.099, 0.85, 6.011], [1.597, 6.34, 5.68], [2.817, 3.015, 12.355], [8.929, 8.693, 13.268], [8.172, 8.591, 10.768], [4.735, 9.194, 8.689], [1.655, 7.841, 11.026], [6.748, 2.186, 5.144], [0.439, 2.149, 11.186], [2.865, 2.581, 6.147], [6.34, 3.605, 7.255], [8.898, 7.745, 6.069], [1.711, 3.65, 5.71], [1.023, 4.974, 6.322], [5.766, 0.5, 6.91], [4.596, 5.083, 11.7], [9.187, 6.377, 11.984], [5.43, 6.338, 5.786], [4.28, 2.982, 5.507], [2.821, 1.333, 10.284], [6.027, 9.98, 8.161], [9.657, 0.68, 7.841], [9.117, 5.076, 14.415], [5.428, 6.012, 7.401], [2.886, 7.628, 7.637], [1.308, 4.886, 7.924], [5.456, 4.109, 10.724], [2.446, 7.303, 12.318], [9.919, 5.189, 6.13], [6.758, 0.066, 9.464], [7.412, 2.218, 16.258], [6.574, 5.019, 8.038], [10.076, 2.051, 8.635], [5.82, 3.424, 5.714], [1.828, 3.56, 9.801], [1.994, 1.764, 11.685], [9.105, 8.762, 16.185], [0.063, 7.978, 16.499], [6.456, 7.503, 5.356], [1.951, 0.646, 12.807], [10.056, 4.526, 9.702], [7.07, 8.876, 7.57], [1.385, 6.368, 10.215], [9.238, 7.998, 11.858], [6.481, 4.825, 9.651], [7.564, 5.36, 14.953], [0.224, 3.004, 9.813], [8.171, 10.134, 10.189], [3.097, 2.569, 7.747], [2.08, 8.963, 5.551], [1.762, 10.338, 6.381], [2.645, 7.499, 6.032], [8.332, 1.097, 7.031], [2.472, 10.2, 7.825], [7.482, 9.965, 5.21], [10.321, 6.966, 8.08], [6.949, 0.508, 14.177], [4.007, 6.961, 5.343], [0.472, 5.733, 9.016], [10.068, 7.096, 17.834], [2.395, 1.121, 5.626], [9.328, 10.127, 9.011], [4.458, 3.371, 9.685], [0.201, 0.15, 6.711], [9.241, 6.435, 6.959], [7.943, 5.784, 7.65], [9.514, 4.988, 12.808], [3.154, 8.936, 8.559], [2.524, 8.731, 10.022], [3.104, 2.631, 9.34], [5.884, 4.93, 5.058], [5.555, 4.258, 21.925], [5.557, 7.758, 21.919], [8.082, 0.764, 22.12], [0.288, 7.71, 19.75], [8.079, 7.763, 22.116], [4.298, 0.758, 23.503], [5.44, 0.584, 19.824], [9.548, 4.26, 23.515], [2.828, 7.755, 22.11], [6.814, 4.392, 18.393], [6.839, 6.008, 20.314], [0.308, 0.771, 21.921], [1.897, 2.496, 15.5], [9.527, 6.038, 20.042], [4.3, 4.256, 23.508], [8.121, 9.564, 17.835], [5.804, 1.054, 15.983], [5.588, 2.51, 23.882], [4.969, 8.508, 14.194], [0.304, 4.258, 21.932], [9.548, 7.761, 23.503], [8.25, 5.95, 18.403], [0.144, 4.211, 19.846], [3.149, 2.504, 23.937], [4.516, 6.308, 19.428], [9.512, 4.219, 18.132], [0.34, 9.513, 23.866], [6.605, 0.668, 18.198], [1.716, 9.509, 22.398], [0.306, 7.757, 21.921], [2.832, 0.761, 22.112], [3.149, 9.506, 23.924], [7.831, 5.729, 16.48], [0.06, 0.759, 19.726], [5.471, 4.434, 19.841], [3.053, 5.207, 14.188], [8.398, 6.016, 23.936], [9.552, 0.762, 23.506], [5.559, 0.768, 21.923], [1.712, 2.508, 22.411], [2.318, 9.338, 14.634], [5.588, 9.509, 23.87], [6.567, 9.614, 16.36], [6.964, 6.011, 22.408], [5.782, 7.826, 19.797], [8.08, 4.261, 22.128], [3.655, 1.107, 19.221], [3.15, 6.011, 23.934], [2.583, 9.724, 18.289], [6.967, 9.513, 22.407], [4.749, 2.616, 16.901], [5.994, 3.01, 11.799], [2.716, 0.842, 14.667], [9.24, 0.793, 18.003], [4.297, 7.756, 23.498], [1.712, 6.005, 22.41], [8.401, 9.512, 23.934], [2.844, 5.947, 18.368], [0.338, 6.013, 23.882], [6.964, 2.512, 22.413], [3.703, 4.027, 19.043], [9.515, 9.303, 19.46], [1.108, 9.1, 16.99], [1.331, 2.575, 20.215], [7.251, 7.778, 18.402], [3.467, 6.825, 16.629], [9.266, 2.458, 20.015], [6.762, 9.569, 20.353], [8.4, 2.511, 23.942], [5.588, 6.01, 23.875], [0.34, 2.508, 23.885], [2.828, 4.257, 22.125], [1.555, 5.742, 20.156], [3.12, 7.529, 14.655], [1.328, 0.923, 18.177], [3.53, 0.273, 16.608], [4.702, 3.704, 13.592], [7.653, 2.058, 12.678], [8.012, 2.551, 18.204], [0.622, 4.838, 13.015], [8.354, 0.682, 11.362], [0.218, 8.457, 11.332], [4.468, 9.214, 19.143], [7.052, 6.747, 14.259], [2.873, 2.456, 17.686], [2.413, 5.086, 11.911], [1.715, 4.52, 17.391], [6.554, 4.195, 14.455], [0.79, 6.928, 15.452], [1.122, 4.692, 15.219], [8.814, 3.696, 12.232], [6.331, 2.494, 20.19], [7.114, 8.836, 14.399], [4.53, 1.63, 14.397], [2.103, 7.752, 18.826], [1.465, 9.687, 20.218]]}, "structure_after_r2SCAN": {"cell_angstrom": [10.5, 10.5, 29.0], "elements": "Si Si O O O O O Si O O Si O O O Si O O O Si O O Si Si O O O O Si O O O O Si O Si O Si O Si O O O O O Si O Si Si Si O O Si Si O O O O O O Si O O O O O Si O Si Si O Si O O O O Hf O Hf Hf Hf O O O O O O Hf Hf Hf O O O Hf Hf Hf O O O O O Hf O O O O Hf Hf O O Hf O Hf O O O Hf Hf O O O Hf Hf O O Hf O Hf Hf O Hf O Hf O O O O O O O O O O O O O Pa O O Lu Lu Pa O O O O O Pa Lu O O O Lu O O Pa O O O", "tags": "000111010100000011001001000110110001111011011111100000000101101100010110222122122112112112122112112122221111222212121212121111222122111111112222111111111111111111111111", "positions_angstrom": [[7.484, 8.54, 6.022], [7.099, 0.85, 6.011], [1.597, 6.34, 5.68], [2.752, 2.981, 12.349], [8.983, 8.745, 13.205], [8.165, 8.57, 10.725], [4.735, 9.194, 8.689], [1.629, 7.844, 10.97], [6.748, 2.186, 5.144], [0.356, 2.226, 11.176], [2.865, 2.581, 6.147], [6.34, 3.605, 7.255], [8.898, 7.745, 6.069], [1.711, 3.65, 5.71], [1.023, 4.974, 6.322], [5.766, 0.5, 6.91], [4.511, 5.061, 11.629], [9.31, 6.38, 11.896], [5.43, 6.338, 5.786], [4.28, 2.982, 5.507], [2.704, 1.314, 10.268], [6.027, 9.98, 8.161], [9.657, 0.68, 7.841], [9.034, 5.099, 14.36], [5.428, 6.012, 7.401], [2.886, 7.628, 7.637], [1.308, 4.886, 7.924], [5.433, 4.081, 10.714], [2.41, 7.274, 12.25], [9.919, 5.189, 6.13], [6.77, 0.063, 9.456], [7.465, 2.295, 15.799], [6.574, 5.019, 8.038], [10.076, 2.051, 8.635], [5.82, 3.424, 5.714], [1.825, 3.581, 9.807], [1.882, 1.777, 11.659], [9.184, 9.066, 15.954], [0.13, 8.24, 16.186], [6.456, 7.503, 5.356], [1.722, 0.672, 12.783], [10.03, 4.541, 9.669], [7.07, 8.876, 7.57], [1.376, 6.376, 10.172], [9.253, 8.006, 11.808], [6.45, 4.81, 9.646], [7.468, 5.635, 14.653], [0.198, 3.033, 9.784], [8.186, 10.11, 10.152], [3.097, 2.569, 7.747], [2.08, 8.963, 5.551], [1.762, 10.338, 6.381], [2.645, 7.499, 6.032], [8.332, 1.097, 7.031], [2.472, 10.2, 7.825], [7.482, 9.965, 5.21], [10.321, 6.966, 8.08], [6.826, 0.366, 13.971], [4.007, 6.961, 5.343], [0.453, 5.735, 8.994], [10.141, 7.352, 17.501], [2.395, 1.121, 5.626], [9.338, 10.096, 8.977], [4.472, 3.251, 9.71], [0.201, 0.15, 6.711], [9.241, 6.435, 6.959], [7.943, 5.784, 7.65], [9.458, 4.981, 12.742], [3.154, 8.936, 8.559], [2.542, 8.741, 10.023], [3.076, 2.605, 9.344], [5.884, 4.93, 5.058], [5.617, 4.539, 21.555], [5.619, 8.039, 21.549], [8.145, 1.046, 21.75], [0.341, 7.957, 19.413], [8.142, 8.044, 21.746], [4.36, 1.039, 23.133], [5.516, 0.866, 19.478], [9.61, 4.541, 23.145], [2.89, 8.036, 21.74], [6.858, 4.7, 17.904], [6.936, 6.259, 19.932], [0.37, 1.052, 21.551], [1.97, 2.727, 15.398], [9.578, 6.244, 19.608], [4.362, 4.537, 23.138], [8.188, 9.861, 17.606], [5.811, 1.091, 15.714], [5.65, 2.791, 23.512], [5.124, 8.244, 14.258], [0.366, 4.539, 21.562], [9.611, 8.042, 23.134], [8.274, 6.239, 17.987], [0.223, 4.486, 19.336], [3.211, 2.785, 23.567], [4.574, 6.565, 19.211], [9.44, 4.514, 17.554], [0.402, 9.794, 23.496], [6.683, 0.959, 17.85], [1.779, 9.79, 22.028], [0.368, 8.038, 21.551], [2.894, 1.042, 21.742], [3.212, 9.787, 23.554], [7.642, 6.523, 16.009], [0.135, 1.062, 19.37], [5.609, 4.706, 19.469], [2.945, 5.26, 14.059], [8.461, 6.297, 23.566], [9.614, 1.043, 23.136], [5.621, 1.049, 21.553], [1.775, 2.789, 22.041], [2.664, 9.452, 14.381], [5.65, 9.79, 23.5], [6.586, 9.707, 16.221], [7.027, 6.292, 22.038], [5.849, 8.094, 19.459], [8.142, 4.542, 21.758], [3.693, 1.327, 18.98], [3.212, 6.292, 23.564], [2.656, 9.943, 18.002], [7.029, 9.794, 22.037], [4.798, 2.758, 16.632], [5.983, 3.051, 11.845], [2.704, 0.979, 14.515], [9.293, 1.088, 17.686], [4.359, 8.036, 23.128], [1.774, 6.286, 22.04], [8.463, 9.793, 23.564], [2.894, 6.149, 18.203], [0.401, 6.294, 23.512], [7.026, 2.793, 22.043], [3.831, 4.275, 18.731], [9.607, 9.589, 19.154], [1.231, 9.328, 16.611], [1.432, 2.842, 19.828], [7.384, 8.062, 18.169], [3.454, 6.741, 16.404], [9.386, 2.833, 19.52], [6.846, 9.864, 19.977], [8.463, 2.792, 23.572], [5.65, 6.291, 23.505], [0.402, 2.789, 23.515], [2.891, 4.538, 21.756], [1.583, 6.062, 19.895], [3.159, 7.545, 14.456], [1.402, 1.136, 17.836], [3.617, 0.46, 16.391], [4.626, 3.796, 13.583], [7.634, 1.973, 12.631], [8.035, 2.824, 17.732], [0.553, 4.747, 12.982], [8.42, 0.678, 11.295], [0.212, 8.499, 11.247], [4.568, 9.478, 18.788], [7.198, 6.776, 13.526], [2.937, 2.69, 17.494], [2.335, 5.046, 11.822], [1.554, 4.663, 17.501], [6.339, 4.514, 14.535], [0.803, 7.125, 15.166], [1.032, 4.816, 15.122], [8.696, 3.723, 12.181], [6.461, 2.78, 19.778], [7.206, 8.715, 14.395], [4.51, 1.678, 14.162], [2.168, 8.0, 18.513], [1.532, 9.957, 19.876]]}, "run_times": ["melt and quench of 2 cells with the learned potential PET-MAD, 64 runs (168 atoms): 2,762 to 5,632 s each on 4 vCPUs (AMD EPYC, Intel Xeon).", "r²SCAN relaxation, 128 runs (168 atoms): 359 to 2,607 s each on 16 vCPUs (AMD EPYC, Intel Xeon).", "HSE06 single point, 4 runs (168 atoms): 468 to 1,078 s each on 16 vCPUs (AMD EPYC, Intel Xeon)."]}